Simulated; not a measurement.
{"formula": "Ca2In2O5", "space_group": "Pnma", "property": "elastic stiffness", "method": {"name": "r²SCAN, from the stresses under strains of about 1% with the atoms relaxed, at 0 K", "program": "dft", "known_error": "In our tests of r²SCAN on semiconductors and insulators without moments, the bulk modulus was typically 6% from the measured one (167 crystals), and the shear modulus 4%, mostly too high (57)."}, "notes": ["The constants are the independent ones, in Voigt's notation, with x along a and y in the plane of a and b.", "The first three moduli are a polycrystal's, as Hill's means of Reuss's and Voigt's bounds, and they give the sound speeds and the Debye temperature. The hydrostatic bulk modulus is a single crystal's, in the limit of zero pressure. The minimum conductivity is Cahill's estimate of what vibrations alone would carry in the same solid fully disordered, at high temperature, and isn't the crystal's.", "An elastically stable crystal can still have unstable vibrations.", "The remaining notes are on the crystal's structure and ground state.", "The gap of an oxide of Zn, Cd, In or tetravalent Sn in r²SCAN is often half the real one."], "caution": "The crystal's structure or ground state is in some doubt; see the notes after the results.", "values": {"bulk_modulus_GPa": 109, "shear_modulus_GPa": 46.4, "young_modulus_GPa": 122, "poisson_ratio": 0.31, "elastically_stable": true, "elastic_constants_GPa": {"C11": 214, "C12": 84.3, "C13": 86.6, "C22": 153, "C23": 62.5, "C33": 163, "C44": 53.3, "C55": 37.3, "C66": 45.1}, "density_g_per_cm3": 5.07, "hydrostatic_bulk_modulus_GPa": 106, "bulk_modulus_bounds_GPa": [106, 111], "shear_modulus_bounds_GPa": [45.9, 47.0], "universal_anisotropy_index": 0.16, "bulk_over_shear_modulus": 2.34, "young_moduli_along_x_y_z_GPa": [148, 114, 122], "linear_compressibilities_along_x_y_z_per_TPa": [1.52, 4.17, 3.72], "longitudinal_sound_speed_km_per_s": 5.8, "transverse_sound_speed_km_per_s": 3.03, "mean_sound_speed_km_per_s": 3.39, "debye_temperature_K": 417, "minimum_lattice_thermal_conductivity_W_per_m_K": 1.1}, "structure": {"cell": {"a": 5.847, "b": 15.05, "c": 5.807}, "sites": [["Ca", "8d", 0.0603, 0.1105, 0.4831], ["In", "4a", 0, 0, 0], ["In", "4c", 0.0748, 0.25, 0.9545], ["O", "4c", 0.4273, 0.25, 0.8801], ["O", "8d", 0.054, 0.6399, 0.8888], ["O", "8d", 0.1995, 0.5298, 0.3038]], "relaxed_in": "r²SCAN", "starting_structure": "a calculated one from the Materials Project"}, "ground_state": {"method": "r²SCAN", "program": "dft", "energy_above_hull_meV_per_atom": 70, "magnetic_order": "none"}, "notes_on_the_results": {"notes": ["The remaining notes are on the crystal's structure and ground state.", "Learned potentials relaxed some other structures of this formula and put them higher, and DFT didn't calculate them, so one may still be lower."]}, "run_times": {"this_property": ["r²SCAN relaxation in a fixed cell for the elastic constants, 7 runs (36 atoms, 36 k-points): from 31 s (1 step) to 85 s (4 steps) on 4 vCPUs (AMD EPYC), summing to 7.8 min."]}}